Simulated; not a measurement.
{"formula": "MnNpTiO6", "space_group": "P-31c", "property": "effective masses", "method": {"name": "r²SCAN+U without spin–orbit coupling or phonons, as the bare bands' conductivity masses, averaged over each edge's carriers at 300 K", "program": "The DFT code and BoltzTraP2 26.3.1"}, "notes": ["A carrier's mass is the harmonic mean over directions.", "The distance to the next band is the least at one k-point, among the states within 0.1 eV of the edge.", "A density-of-states mass is that of one band with both spins which would hold as many carriers.", "The moments are held in their order, which a real crystal may have lost at 300 K. Another order, even of nearly the same energy, can halve or double a heavy mass.", "These masses can depend strongly on the U, and with the same U two codes differed by a quarter in one of our tests. Real carriers in such a crystal may hop as small polarons, which are left out.", "In reality an actinide's 5f bands are much changed by spin–orbit coupling and by correlation, which are left out, so the figures for any edge that is made of them are only a rough guide.", "Coordinates of k are in the reciprocal axes of the conventional cell.", "The remaining notes are on the crystal's structure and ground state.", "A partly filled 5f shell has several states in r²SCAN, and a calculation can end in one that is up to 0.1 eV per atom above the lowest, with another gap and another ranking of the magnetic orders.", "The ground state's moments on neptunium are the spins alone, without the orbital moments that spin–orbit coupling brings. The real moments on neptunium, and their order, may be quite different, or they may vanish.", "r²SCAN puts the filled 5f levels of neptunium too high and the empty ones too low, so the real gap may be much wider than r²SCAN's, as it was by 1.5 to 2 eV in our tests of three dioxides.", "r²SCAN+U can choose the wrong magnetic order, or give one to a crystal that really has none."], "caution": "Some of these results are doubtful; see the notes after them.", "structure": {"cell": {"a": 5.326, "c": 9.014}, "sites": [["Mn", "2b", 0, 0, 0], ["Np", "2c", "1/3", "2/3", 0.25], ["Ti", "2d", "2/3", "1/3", 0.25], ["O", "12i", 0.0131, 0.3581, 0.6348]], "relaxed_in": "r²SCAN+U (U = 1.7 eV on Mn and 1.4 eV on Ti)", "starting_structure": "a calculated one from the Alexandria database"}, "values": {"electron_mass_mₑ": 5.0, "electron_masses_by_direction_mₑ": {"in the ab plane": 4.5, "along c": 6.6}, "electron_density_of_states_mass_mₑ": 2.8, "effective_density_of_conduction_states_at_300_K_per_cm3": 1.2e+20, "conduction_bottom_at": "Γ", "distance_to_the_next_conduction_band_of_its_spin_eV": 0.0, "distance_to_the_conduction_bottom_of_the_other_spin_eV": 0.32, "hole_mass_mₑ": 5.4, "hole_masses_by_direction_mₑ": {"in the ab plane": 5.9, "along c": 4.5}, "hole_density_of_states_mass_mₑ": 7.8, "effective_density_of_valence_states_at_300_K_per_cm3": 5.4e+20, "valence_top_at": "near k = (0.61, −0.28, 0.14)", "distance_to_the_next_valence_band_of_its_spin_eV": 0.0, "distance_to_the_valence_top_of_the_other_spin_eV": 0.78}, "ground_state": {"method": "r²SCAN+U", "program": "dft", "energy_above_hull_meV_per_atom": 84, "magnetic_order": "ferromagnetic"}, "notes_on_the_results": {"notes": ["Two bands of one spin meet at the valence top, to within 5 meV.", "HSE06 puts the valence top at M, so the holes' masses may differ from these."], "on_the_method": {"known_error": "We have no test on magnets or on bands as narrow as its electrons' and holes', whose masses depend strongly on the functional and the U, and whose real carriers often hop as small polarons."}}, "run_times": {"this_property": ["r²SCAN+U single point with band energies, 5 runs (18 atoms, 192 k-points, spin-polarised): from 24 s (bands at 1 k-point) to 97 s (bands at 320 k-points) on 16 vCPUs (Intel Xeon), summing to 5.1 min.", "BoltzTraP2, band interpolation and Boltzmann transport (18 atoms, 16 bands, 217 irreducible k-points): 7 s on 4 vCPUs (AMD EPYC).", "Together these used 83 vCPU-minutes."]}}